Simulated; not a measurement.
{"formula": "AgTeF6", "space_group": "P-31c", "property": "relaxed structure and formation energy", "method": {"name": "r²SCAN", "program": "our DFT code", "known_error": "On oxides and halides in our tests, it missed measured formation enthalpies by 0.07 eV per atom and volumes by 1% on average. Its competing phases and elements may have used any of our builds. Put on one zero, their energies agreed within 0.13 meV per atom in nine of ten, but about one magnetic run in fifty ended in another state."}, "notes": ["The values with spin–orbit coupling rest on a further run, with no atom moved. All the others leave it out. In our tests on six compounds, our DFT code and VASP differed by 0.01 eV per atom on average in the coupling's effect on the formation energy.", "The hull is built from a list of measured and predicted phases of these elements, in the same method. Most of those were relaxed by a learned potential and then loosely by DFT, which in a few left the potential's cell as it was.", "In our tests the cohesive energies of 22 transition metals missed by 0.4 eV per atom on average, and a compound carries its elements' errors in proportion.", "The states at the Fermi level are averaged over about 0.1 eV.", "The formation energy is relative to fcc Ag, trigonal Te and F₂ molecules.", "Our list of phases has no other structure of this formula, so none was compared."], "caution": "Some of these results are doubtful; see the notes after them.", "structure": {"cell": {"a": 5.625, "c": 10.541}, "sites": [["Ag", "2c", "1/3", "2/3", 0.25], ["Te", "2b", 0, 0, 0], ["F", "12i", 0.0603, 0.3114, 0.1099]], "relaxed_in": "r²SCAN", "before_relaxation": {"source": "a calculated one from the Alexandria database", "space_group": "P-31c", "cell": {"a": 5.709, "c": 10.643}, "sites": [["Ag", "2c", "1/3", "2/3", 0.25], ["Te", "2b", 0, 0, 0], ["F", "12i", 0.0609, 0.311, 0.1099]]}}, "values": {"formation_energy_eV_per_atom": -1.858, "energy_above_hull_meV_per_atom": 102, "cohesive_energy_eV_per_atom": 3.16, "band_gap_eV": 0.0, "states_at_fermi_level_per_eV_per_atom": 0.24, "unenhanced_sommerfeld_coefficient_mJ_per_K2_per_mol_of_atoms": 0.57, "density_g_per_cm3": 4.02, "volume_Å3_per_atom": 18.05, "magnetic_order": "none", "formation_energy_with_spin_orbit_eV_per_atom": -1.847, "band_gap_with_spin_orbit_eV": 0.0, "states_at_fermi_level_with_spin_orbit_per_eV_per_atom": 0.24, "dimensions_of_bonding": 3, "is_polar": false, "nearest_neighbours_Å": {"Te–F": 1.98, "Ag–F": 2.34}, "neighbours": {"Ag": "6 F at 2.34 Å", "Te": "6 F at 1.98 Å [TeF₆ octahedron]", "F": "1 Te at 1.98 Å and 1 Ag at 2.34 Å (Te–F–Ag 151°)"}, "lowest_mixture_of_other_formulas": [{"formula": "TeF6", "space_group": "Pnma", "share_of_atoms": 0.438, "formation_energy_eV_per_atom": -2.186, "structure_is_from": "the Materials Project"}, {"formula": "AgTeF5", "space_group": "Pnma", "share_of_atoms": 0.438, "formation_energy_eV_per_atom": -1.963, "structure_is_by_analogy": true}, {"formula": "AgF", "space_group": "P6_3/mmc", "share_of_atoms": 0.125, "formation_energy_eV_per_atom": -1.159, "structure_is_from": "our own calculations"}], "energy_above_that_mixture_meV_per_atom": 102}, "notes_on_the_results": {"notes": ["DFT reaches this structure both by itself and after a learned potential has taken the relaxation's first steps. No distortion of lower symmetry was looked for, except any that an order of spins or orbitals brings, so the crystal may be unstable against one.", "Through its 6 F, Ag shares corners with 6 Te. Through its 6 F, Te shares corners with 6 Ag.", "The AgF in the mixture lies 20 meV per atom below a measured form, which is in space group Fm-3m (COD 9008598).", "The relaxed crystal is itself among the listed phases, one from Alexandria.", "No lower state came from starting with parallel or opposed spins.", "Its electrons could fill whole bands, but these overlap the next by at least 0.95 eV.", "In our runs, under 1% of the halogen-rich crystals that began from a measured structure were metals without moments. So the real crystal may distort, split its valences or take moments, and have a gap, though HSE06 seldom opened one in such a metal's own structure."]}, "run_times": {"relaxation_and_ground_state": ["The learned potential PET-MAD, first guess at the structure, which DFT may not use (16 atoms): 11 s on 4 vCPUs (Intel Xeon).", "Our DFT code, r²SCAN single point, 3 runs (16 atoms): from 13 s to 17 s (both of those: 48 k-points, spin-polarised) on 4 vCPUs (AMD EPYC), summing to 44 s.", "Our DFT code, r²SCAN single point, 8 runs: from 8 s (16 atoms, 144 k-points, spin-polarised, light settings) to 24 s (32 atoms, 72 k-points, spin-polarised, light settings) on 16 vCPUs (AMD EPYC), summing to 1.8 min.", "Our DFT code, r²SCAN relaxation, 4 runs (16 atoms): from 5 s (75 k-points, 4 steps) to 28 s (196 k-points, spin-polarised, 8 steps) on 16 vCPUs (AMD EPYC), summing to 65 s.", "Our DFT code, r²SCAN single point with band energies (16 atoms, 196 k-points, bands at 123 k-points): 18 s on 16 vCPUs (AMD EPYC).", "Our DFT code, r²SCAN single point with density of states (16 atoms, 75 k-points, 600-point k-mesh for the density of states): 9 s on 16 vCPUs (AMD EPYC).", "Our DFT code, r²SCAN+SOC single point with density of states (16 atoms, 75 k-points, 600-point k-mesh for the density of states): 23 s on 16 vCPUs (AMD EPYC).", "Together these used 62 vCPU-minutes."]}}